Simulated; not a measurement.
{"formula": "LaTh4Se5", "space_group": "C2/m", "property": "electric field gradients and quadrupole couplings", "method": {"name": "r²SCAN+rVV10", "program": "dft", "known_error": "In our tests on 74 crystals, 83 quadrupole couplings of various elements lay typically 10% from the measured ones, and within 25% four times in five, though small ones can be far off."}, "notes": ["The gradients are for atoms at rest. Vzz is the tensor's principal value of largest size. A coupling is the size of eQVzz/h, for the isotope's tabulated quadrupole moment Q (Stone, IAEA, INDC(NDS)-0833, 2021). A site's number counts its element's sites in the structure's order.", "Spin–orbit coupling is left out, which can move the gradients at and beside Th. In our tests it moved some heavy elements' by next to nothing, and Bi's in Bi₂Se₃ by over half."], "caution": "Some of these results are doubtful; see the notes after them.", "structure": {"cell": {"a": 14.01, "b": 4.179, "c": 10.369, "beta": 119.87}, "sites": [["La", "2a", 0, 0, 0], ["Th", "4i", 0.2002, 0, 0.795], ["Th", "4i", 0.4021, 0, 0.6], ["Se", "2c", 0, 0, 0.5], ["Se", "4i", 0.1997, 0, 0.3039], ["Se", "4i", 0.3962, 0, 0.0999]], "relaxed_in": "r²SCAN+rVV10", "starting_structure": "a calculated one from the Alexandria database"}, "values": {"sites": {"La": {"Vzz_1e21_V_per_m2": 0.61, "asymmetry": 0.98, "isotope": "139La", "quadrupole_coupling_size_MHz": 3.02, "highest_NQR_line_MHz": 0.581}, "Th1": {"Vzz_1e21_V_per_m2": 0.82, "asymmetry": 0.7, "isotope": "229Th", "quadrupole_coupling_size_MHz": 61.4, "highest_NQR_line_MHz": 17.1}, "Th2": {"Vzz_1e21_V_per_m2": null}, "Se1": {"Vzz_1e21_V_per_m2": 0.33, "asymmetry": 0.05}, "Se2": {"Vzz_1e21_V_per_m2": -0.56, "asymmetry": 0.49}, "Se3": {"Vzz_1e21_V_per_m2": 0.69, "asymmetry": 0.41}}}, "ground_state": {"method": "r²SCAN+rVV10", "program": "dft", "energy_above_hull_meV_per_atom": 10, "magnetic_order": "none"}, "notes_on_the_results": {"notes": ["In 10²¹ V/m², Vzz comes out as −0.37 (asymmetry 0.67) at Th2. That isn't given as a value, since it changes much with the k-points.", "At La, a coarser mesh of k-points changes the gradient by 10%.", "At Th1, Se1, Se2 and Se3, a coarser mesh of k-points may change the gradient by up to a quarter, or by 0.04 × 10²¹ V/m² where it is small.", "We haven't compared a gradient at Th1 with measurement, so the known error doesn't cover it.", "Where the asymmetry is near 1, Vzz's sign and axis say little."]}, "run_times": {"this_property": ["r²SCAN+rVV10 single point with electric field gradients, 2 runs (10 atoms): 46 s (735 k-points) and 82 s (1,600 k-points) on 16 vCPUs (Intel Xeon)."]}}